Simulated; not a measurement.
{"formula": "Y3RuO7", "space_group": "C222_1", "property": "refractive index and optical absorption", "method": {"name": "r²SCAN by independent particles, moved to HSE06's gap, without excitons, local fields, phonons or spin–orbit coupling", "program": "dft", "known_error": "We have no test on magnets, and in our tests on 54 other crystals with direct gaps over 1.2 eV, it missed the refractive index measured below the gap by 3% on average."}, "notes": ["The onsets share the error of HSE06's gap. In our one test on a magnet of a 4d or 5d metal HSE06's gap was about 2 eV wider than the measured one, and in 44 magnetic insulators of 3d metals it missed by 0.7 eV on average.", "Coordinates of k are in the reciprocal axes of the conventional cell.", "The remaining notes are on the crystal's structure and ground state.", "r²SCAN can choose the wrong magnetic order, or give one to a crystal that really has none."], "caution": "Some of these results are doubtful; see the notes after them.", "structure": {"cell": {"a": 7.414, "b": 10.412, "c": 7.361}, "sites": [["Y", "4a", 0.0211, 0, 0], ["Y", "8c", 0.2329, 0.2682, 0.7542], ["Ru", "4a", 0.5002, 0, 0], ["O", "4b", 0, 0.1301, 0.25], ["O", "4b", 0, 0.5664, 0.25], ["O", "4b", 0, 0.8622, 0.25], ["O", "8c", 0.187, 0.3752, 0.0341], ["O", "8c", 0.2, 0.3773, 0.4739]], "relaxed_in": "r²SCAN", "starting_structure": "a calculated one from the Alexandria database"}, "values": {"refractive_index_at_long_wavelengths": 2.25, "electronic_permittivity": 5.06, "refractive_index_at_589_nm": 2.41, "refractive_index_at_589_nm_by_polarisation": {"along a": 2.43, "along b": 2.43, "along c": 2.37}, "birefringence_at_long_wavelengths": 0.058, "birefringence_at_589_nm": 0.061, "abbe_number": null, "onset_of_direct_absorption_at_1_per_μm_eV": 2.59, "onset_above_band_gap_eV": 0.26, "onset_of_direct_absorption_at_10_per_μm_eV": 3.0, "direct_absorption_at_589_nm_per_μm": 0, "efficiency_of_an_ideal_solar_cell_0.5_μm_thick_by_direct_absorption_percent": 10.6}, "ground_state": {"method": "r²SCAN", "program": "dft", "energy_above_hull_meV_per_atom": 0, "magnetic_order": "antiferromagnetic"}, "notes_on_the_results": {"notes": ["Every transition is moved up by 1.24 eV, which makes the least direct gap 2.45 eV, as in HSE06. The band gap in HSE06 is 2.33 eV, and without phonons nothing is absorbed between the two.", "The transition across r²SCAN's least direct gap, at the zone-boundary point k = (0.5, 0.5, 0), is forbidden or nearly so: its Kane energy 2|p|²/m is under 0.01 eV. No transition at that point up to 3.0 eV higher has a mean Kane energy of 1 eV.", "The polarisations' onsets lie close together: their spread, from where one reaches 1 per μm to where all do, is 0.02 eV.", "Up to 9 eV, the mean ε₂, smoothed, has peaks of 3.8 at 4.4 eV and 5.1 at 8.6 eV.", "The mean index rises by 0.2292 from 656 to 486 nm, for an Abbe number of 6.2, which doesn't count, since the crystal absorbs at or near those wavelengths.", "Sunlight (AM1.5G) offers 8.5 mA/cm² above the band gap of 2.33 eV, of which a film 500 nm thick on a mirror, with no reflection at its front, absorbs 5.7. With only the radiative loss of a perfect absorber with that gap, a film's efficiency would be 10.6%. That is as uncertain as the absorption near the edge.", "The shift exceeds the gap that it corrects, so the strength of the absorption near the edge is uncertain. Where that absorption is strong, the index is uncertain too, even at long wavelengths. In a magnet one shift for all transitions is crude, and those within an ion's own shell, which colour many such crystals, are missing.", "The remaining notes are on the crystal's structure and ground state.", "Without a U, the gap in r²SCAN of a compound with moments on an open d shell can be several times too narrow.", "The ground state leaves out spin–orbit coupling, which is strong on Ru, and can change or remove the moments, and with them the order and any gap."]}, "run_times": {"this_property": ["HSE06 single point with band energies (22 atoms, 36 k-points, bands at 2 k-points, spin-polarised): 3.7 min on 16 vCPUs (Intel Xeon).", "r²SCAN single point with independent-particle optics, 2 runs (22 atoms, 128 k-points, spin-polarised): 45 s (1 k-point for the optics, 69 empty bands) and 15 min (103 empty bands) on 16 vCPUs (AMD EPYC).", "Together these used 5.3 vCPU-hours."]}}